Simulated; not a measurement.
{"formula": "Ta4Nb2Au3C3", "space_group": "C2/c", "property": "Bader charges", "method": {"name": "r²SCAN, with Bader's analysis of the density", "program": "our DFT code", "known_error": "In our tests on over 100 crystals, our DFT code's and VASP's mean charges of an element differed by 0.01 e in the median, and by about 0.3 e at most, in perchlorates, where our DFT code's match a calculation with all the electrons."}, "notes": ["A Bader charge is not an oxidation state: in a salt it's usually smaller, and in an alloy it also counts how the atoms share the space.", "Our own script averages the atoms' charges, and gives any maximum of the density on a bond between two like atoms of a non-metal or metalloid to those atoms.", "Electrons between the atoms, as in an electride, count as an atom's unless the density has a maximum there.", "The values leave out spin–orbit coupling."], "structure": {"cell": {"a": 9.442, "b": 5.454, "c": 14.16, "beta": 102.84}, "sites": [["Ta", "8f", 0.1119, 0.085, 0.086], ["Ta", "8f", 0.2221, 0.0824, 0.414], ["Nb", "8f", 0.0534, 0.4175, 0.913], ["Au", "4e", 0, 0.9242, 0.25], ["Au", "8f", 0.1705, 0.413, 0.2503], ["C", "4c", 0.25, 0.25, 0], ["C", "8f", 0.0844, 0.247, 0.5]], "relaxed_in": "r²SCAN", "starting_structure": "a calculated one from the Open Quantum Materials Database"}, "values": {"mean_charges_e": {"Ta": 1.59, "Nb": 1.47, "Au": -1.07, "C": -2.02}, "mean_basin_volumes_Å3": {"Ta": 12.9, "Nb": 12.8, "Au": 22.3, "C": 11.1}}, "ground_state": {"method": "r²SCAN", "program": "our DFT code", "energy_above_hull_meV_per_atom": 25, "magnetic_order": "none"}, "run_times": {"this_property": ["Our DFT code, r²SCAN single point with Bader charges (24 atoms, 243 k-points): 56 s on 16 vCPUs (Intel Xeon)."]}}